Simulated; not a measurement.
{"material": "Na2Li5Sn4", "space_group": "R-3m (166)", "method": "Plane-wave PAW DFT in our DFT code, on a perfect, fully ordered crystal, which may really be disordered, or stable only at another pressure or temperature. The main method, r²SCAN, relaxed it at 0 K within its space group, and searched its primitive cell for a lower electronic or magnetic state. Its Fermi surface is in r²SCAN, PBEsol, LAK (the meta-GGA of Lebeda, Aschebrock and Kümmel), HSE06 and r²SCAN with spin–orbit coupling, all from that structure and any moments, with no further search. Spin–orbit coupling is left out unless it's named. The interpolated bands were cut into sheets at a row of energies, for a thermal mean at 295 K, and Chambers's formula was summed over the electrons' semiclassical orbits on them, without magnetic breakdown. Except in any section on phonons, the scattering isn't calculated. Every state is assumed to have either the same mean free path λ or the same relaxation time, whose size then cancels from the weak-field Hall coefficient. The Hall tensors for assumed scattering in r²SCAN, PBEsol, LAK, HSE06 and r²SCAN with spin–orbit coupling, at 295 and 0 K, and any bands' parts of them, come instead from further runs, in which our own code summed the weak-field limit of Chambers's formula over the sheets' triangles, with no orbits. Those sheets were cut at the usual accuracy.", "definitions": "The Hall tensor R is that of E = (R B) × J, and is negative for electrons. Its mean is a third of its trace. The Hall density is 1/|eR|, from that mean, and counts the carriers only for a single round pocket. ρλ is the resistivity times an equal path, and its mean is that of the mean conductivity. The Hall mobility is the size of the mean R over the mean resistivity, so in an anisotropic metal it mixes directions. It's left out where the anisotropy is extreme, or puts it above the mobility for every choice of axes. The ballistic conductance is per area of the named plane. x lies along a, y in the plane of a and b, and z at right angles to both.", "tests": "Our tests, as shares of a Hall tensor's largest component (or of 0.5e-10 m³/C, if that is more), for assumed scattering: in the main method, finer meshes and sheets moved about 4,000 metals' tensors at 0 K by a median 0.3%, about one in 100 by over 10%, and the worst by 56%. Our own sum over the triangles stands in for the orbits where the usual sheets failed, where ρλ differs over tenfold between directions, or where the tensors at 0 and 295 K lie very far apart. In PBEsol, VASP with BoltzTraP2 repeated 131 cells of up to 8 atoms within a median 2.5% for equal paths and 5% for equal times, though a tenth were over about 20% off, and the worst 73%. The finer settings moved the mean transverse magnetoresistance at 100 T nm by a median 0.3% of itself and up to 20%, where it's over 0.001%. HSE06's k-mesh is twice as coarse as the others', and neither it nor the phonons' meshes were tested.", "lab_check": "Our Hall coefficients missed their lab check, which was fixed beforehand for equal paths. In 15 nonmagnetic compounds at room temperature, two of them silicides and none an aluminide, the main method's differed from the measured ones by a median 59%, with one sign wrong, and 5 of 14 elements' signs were wrong too. For equal times the compounds' differed by 57%, with no sign wrong. With the phonons' own scattering they differed by 39%, with no sign wrong, in the 14 that gave a value. Most of the measurements are of films or were read off figures, and three doubtful ones were left out. Other studies of three of our worst misses, which we looked for only afterwards, differ from those used by up to tenfold and lie nearer to ours, so these figures may overstate our errors up to twofold.", "doubts": ["Some of these results are doubtful; see the notes after them."], "with_the_phonons'_scattering": "Its phonons weren't calculated, so its stability is unchecked too.", "Hall_coefficient_at_295_K_for_assumed_scattering_1e-10_m3_C": {"r²SCAN": {"equal_mean_free_paths": {"field along a": -0.846, "field along c": -5.26, "mean": -2.32}, "equal_relaxation_times": {"field along a": -0.925, "field along c": -1.98, "mean": -1.28}}, "PBEsol": {"equal_mean_free_paths": {"field along a": 3.53, "field along c": -4.66, "mean": 0.798}, "equal_relaxation_times": {"field along a": 2.15, "field along c": -1.61, "mean": 0.898}}, "LAK": {"equal_mean_free_paths": {"field along a": -3.03, "field along c": -5.5, "mean": -3.85}, "equal_relaxation_times": {"field along a": -1.85, "field along c": -1.98, "mean": -1.89}}, "HSE06": {"equal_mean_free_paths": {"field along a": -2.94, "field along c": -5.36, "mean": -3.75}, "equal_relaxation_times": {"field along a": 0.005, "field along c": -2.02, "mean": -0.67}}, "r²SCAN with spin–orbit coupling": {"equal_mean_free_paths": {"field along a": -0.935, "field along c": -5.38, "mean": -2.42}, "equal_relaxation_times": {"field along a": -1.03, "field along c": -2.09, "mean": -1.38}}}, "its_mean_for_equal_paths": {"sign": "The methods disagree on its sign.", "range_across_methods_1e-10_m3_C": 4.65, "as_percent_of_their_mean_size": 180.0}, "from_that_mean": {"r²SCAN": {"sign": "as of electrons", "Hall_density_1e22_per_cm3": 2.69, "Hall_density_per_atom": 0.626}, "PBEsol": {"sign": "as of holes", "Hall_density_1e22_per_cm3": 7.83, "Hall_density_per_atom": 1.82, "Hall_mobility_for_each_nm_of_path_cm2_V_s": 0.217}, "LAK": {"sign": "as of electrons", "Hall_density_1e22_per_cm3": 1.62, "Hall_density_per_atom": 0.376}, "HSE06": {"sign": "as of electrons", "Hall_density_1e22_per_cm3": 1.66, "Hall_density_per_atom": 0.387}, "r²SCAN with spin–orbit coupling": {"sign": "as of electrons", "Hall_density_1e22_per_cm3": 2.58, "Hall_density_per_atom": 0.6}}, "by_band_in_r²SCAN_for_equal_paths": {"about": "The bands near the Fermi level, upwards in energy, but for those with next to no part. Two that a screw axis sticks together on a face of the zone count as one.", "bands": [{"percent_of_the_conductivity": 10.9, "part_of_the_mean_Hall_coefficient_1e-10_m3_C": 0.74}, {"percent_of_the_conductivity": 13.3, "part_of_the_mean_Hall_coefficient_1e-10_m3_C": 1.28}, {"percent_of_the_conductivity": 14.6, "part_of_the_mean_Hall_coefficient_1e-10_m3_C": 0.964}, {"percent_of_the_conductivity": 51.1, "part_of_the_mean_Hall_coefficient_1e-10_m3_C": 0.048}, {"percent_of_the_conductivity": 10.0, "part_of_the_mean_Hall_coefficient_1e-10_m3_C": -5.35}]}, "magnetoresistance": {"about": "The rise of the resistivity in a field, in % and to no finer than 0.001, for equal paths. It depends only on the field times the path. A mean is over fields and currents along x, y and z. These values have no lab check.", "transverse_mean": {"r²SCAN": {"100 T nm": 2.8, "1000 T nm": 120.0}, "PBEsol": {"100 T nm": 3.1, "1000 T nm": 120.0}, "LAK": {"100 T nm": 2.7, "1000 T nm": 120.0}, "HSE06": {"100 T nm": 2.9, "1000 T nm": 120.0}, "r²SCAN with spin–orbit coupling": {"100 T nm": 2.7, "1000 T nm": 120.0}}, "longitudinal_mean": {"r²SCAN": {"100 T nm": 0.98, "1000 T nm": 33.0}, "PBEsol": {"100 T nm": 1.0, "1000 T nm": 34.0}, "LAK": {"100 T nm": 0.98, "1000 T nm": 33.0}, "HSE06": {"100 T nm": 1.1, "1000 T nm": 39.0}, "r²SCAN with spin–orbit coupling": {"100 T nm": 0.88, "1000 T nm": 32.0}}, "in_r²SCAN_at_100_T_nm": {"field along x": {"current along x": 0.11, "current along y": 0.16, "current along z": 7.3}, "field along y": {"current along x": 0.16, "current along y": 0.12, "current along z": 7.3}, "field along z": {"current along x": 1.1, "current along y": 1.1, "current along z": 2.7}}}, "Fermi_surface": {"r²SCAN": {"rho_lambda_1e-16_ohm_m2": {"along a": 24.9, "along c": 504.0, "mean": 36.5}, "mean_speed_1e5_m_s": 6.35, "ballistic_conductance_1e15_S_m2": {"(0001)": 0.048, "(10-10)": 0.258, "(11-20)": 0.259, "(10-11)": 0.257}}, "PBEsol": {"rho_lambda_1e-16_ohm_m2": {"along a": 25.4, "along c": 340.0, "mean": 36.7}, "mean_speed_1e5_m_s": 5.88, "ballistic_conductance_1e15_S_m2": {"(0001)": 0.0586, "(10-10)": 0.255, "(11-20)": 0.255, "(10-11)": 0.254}}, "LAK": {"rho_lambda_1e-16_ohm_m2": {"along a": 25.1, "along c": 543.0, "mean": 36.8}, "mean_speed_1e5_m_s": 6.57, "ballistic_conductance_1e15_S_m2": {"(0001)": 0.0456, "(10-10)": 0.255, "(11-20)": 0.257, "(10-11)": 0.255}}, "HSE06": {"rho_lambda_1e-16_ohm_m2": {"along a": 25.1, "along c": 506.0, "mean": 36.7}, "mean_speed_1e5_m_s": 6.99, "ballistic_conductance_1e15_S_m2": {"(0001)": 0.047, "(10-10)": 0.256, "(11-20)": 0.257, "(10-11)": 0.256}}, "r²SCAN with spin–orbit coupling": {"rho_lambda_1e-16_ohm_m2": {"along a": 25.1, "along c": 542.0, "mean": 36.7}, "mean_speed_1e5_m_s": 6.21, "ballistic_conductance_1e15_S_m2": {"(0001)": 0.0455, "(10-10)": 0.256, "(11-20)": 0.257, "(10-11)": 0.256}}}, "at_0_K": {"Hall_coefficient_1e-10_m3_C": {"r²SCAN": {"equal_mean_free_paths": {"field along a": -7.38, "field along c": -5.58, "mean": -6.78}, "equal_relaxation_times": {"field along a": -4.6, "field along c": -2.1, "mean": -3.77}}}, "largest_change_of_a_component_with_finer_meshes_and_sheets_in_r²SCAN": {"equal_mean_free_paths": {"1e-10_m3_C": 0.049, "percent_of_the_largest_component": 0.7}, "equal_relaxation_times": {"1e-10_m3_C": 0.14, "percent_of_the_largest_component": 3.0}}}, "copper_calculated_likewise": {"Hall_coefficient_at_295_K_1e-10_m3_C": {"with_the_phonons'_scattering": {"r²SCAN": -0.399, "PBEsol": -0.389, "RPBE": -0.477}, "equal_mean_free_paths": {"r²SCAN": -0.357, "PBEsol": -0.358, "LAK": -0.35, "HSE06": -0.375}, "equal_relaxation_times": {"r²SCAN": -0.452, "PBEsol": -0.453, "LAK": -0.444, "HSE06": -0.472}}, "transverse_magnetoresistance_at_100_T_nm_percent": {"r²SCAN": 0.027, "PBEsol": 0.027, "LAK": 0.027, "HSE06": 0.028}}, "structure_in_r²SCAN": {"conventional_cell": {"lengths_A": [4.9246, 4.9246, 73.0039], "angles_deg": [90.0, 90.0, 120.0]}, "primitive_vectors_A": [[2.4623, 1.4216, 24.3346], [-2.4623, 1.4216, 24.3346], [0.0, -2.8432, 24.3346]], "fractional_sites": [["Na", 0.0461, 0.0461, 0.0461], ["Na", 0.9539, 0.9539, 0.9539], ["Na", 0.2438, 0.2438, 0.2438], ["Na", 0.7562, 0.7562, 0.7562], ["Li", 0.2018, 0.2018, 0.2018], ["Li", 0.7982, 0.7982, 0.7982], ["Li", 0.2851, 0.2851, 0.2851], ["Li", 0.7149, 0.7149, 0.7149], ["Li", 0.323, 0.323, 0.323], ["Li", 0.677, 0.677, 0.677], ["Li", 0.44, 0.44, 0.44], ["Li", 0.56, 0.56, 0.56], ["Li", 0.4772, 0.4772, 0.4772], ["Li", 0.5228, 0.5228, 0.5228], ["Sn", 0.1199, 0.1199, 0.1199], ["Sn", 0.8801, 0.8801, 0.8801], ["Sn", 0.1595, 0.1595, 0.1595], ["Sn", 0.8405, 0.8405, 0.8405], ["Sn", 0.3616, 0.3616, 0.3616], ["Sn", 0.6384, 0.6384, 0.6384], ["Sn", 0.3997, 0.3997, 0.3997], ["Sn", 0.6003, 0.6003, 0.6003]]}, "notes_on_the_results": {"doubts": ["In r²SCAN its ρλ differs 20-fold between directions, so a polycrystal's Hall coefficient can lie far from this mean.", "In r²SCAN, LAK, HSE06 and r²SCAN with spin–orbit coupling it conducts so poorly in some direction that the Hall components with the current or the Hall voltage along it, and so their mean, may be numerically unsure.", "In PBEsol, HSE06 and r²SCAN with spin–orbit coupling the Hall tensor's terms change sharply with energy, which our row of energies may not resolve, so at 295 K it may be 10% off or more."]}, "run_times": ["r²SCAN relaxation of the crystal, with a search for lower electronic states, in our DFT code (22 atoms): 1,225 s on 32 vCPUs (AMD EPYC 9755).", "r²SCAN Fermi sheets at 295 K, with their orbits in a magnetic field, in our DFT code (22 atoms): 371 s on 16 vCPUs (Intel Xeon).", "r²SCAN Fermi sheets at 0 K, with their orbits in a magnetic field, in our DFT code, 2 runs (22 atoms): 209 to 290 s each on 16 vCPUs (AMD EPYC, Intel Xeon).", "PBEsol Fermi sheets at 295 K, with their orbits in a magnetic field, in our DFT code (22 atoms): 114 s on 16 vCPUs (AMD EPYC).", "LAK Fermi sheets at 295 K, with their orbits in a magnetic field, in our DFT code (22 atoms): 268 s on 16 vCPUs (AMD EPYC).", "HSE06 Fermi sheets at 295 K, with their orbits in a magnetic field, in our DFT code (22 atoms): 465 s on 16 vCPUs (AMD EPYC).", "r²SCAN with spin–orbit coupling Fermi sheets at 295 K, with their orbits in a magnetic field, in our DFT code (22 atoms): 378 s on 16 vCPUs (AMD EPYC).", "r²SCAN Fermi sheets at 295 K, for the sum over their triangles, in our DFT code (22 atoms): 336 s on 16 vCPUs (Intel Xeon).", "PBEsol Fermi sheets at 295 K, for the sum over their triangles, in our DFT code (22 atoms): 192 s on 16 vCPUs (AMD EPYC).", "LAK Fermi sheets at 295 K, for the sum over their triangles, in our DFT code (22 atoms): 270 s on 16 vCPUs (AMD EPYC).", "HSE06 Fermi sheets at 295 K, for the sum over their triangles, in our DFT code (22 atoms): 860 s on 16 vCPUs (AMD EPYC).", "r²SCAN with spin–orbit coupling Fermi sheets at 295 K, for the sum over their triangles, in our DFT code, in which at least one calculation stopped for want of memory: 198 s on 16 vCPUs (Intel Xeon).", "r²SCAN with spin–orbit coupling Fermi sheets at 295 K, for the sum over their triangles, in our DFT code (22 atoms): 1,970 s on 32 vCPUs (Intel Xeon).", "r²SCAN Fermi sheets at 0 K, for the sum over their triangles, in our DFT code (22 atoms): 526 s on 16 vCPUs (Intel Xeon)."]}